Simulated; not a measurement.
{"material": "amorphous SiO₂/largely crystalline HfO₂ with an oxide layer of 75% Lu and 25% Gd", "family": "dipole layers between amorphous silica and largely crystalline hafnia", "design": {"dopant": "Lu", "codopant": "Gd", "share": 25}, "added_cations_1e14_per_cm2": {"Gd": 1.81, "Lu": 5.44}, "method": "Learned potentials made this structure. NEP89 quenched the two films, and PET-MAD relaxed them, and then, with every mass set to 25 u, melted the middle of the stack at 5000 K, held it at 3200 K for 4.5 ps, cooled it to 1400 K in 9 ps and then to 100 K, and relaxed it. r²SCAN in VASP at 420 eV (PAW, Γ point, dipole correction) then relaxed it for up to 12 steps, towards 0.12 eV/Å. Atoms tagged 0 stayed where the potentials put them, and those tagged 2 moved as one body. A threshold shift is the vacuum step of a blank, which is the same stack with a layer of HfO₂, less this stack's. The learned potential is poor for open 4f shells, so it melted Y in place of Gd, and only the DFT relaxation tells the two apart. There Gd is trivalent, with its 4f electrons held in the core, so their levels are left out of the gap. Our DFT code has no PAW file of Eu, Gd or Yb with 4f in the core, so VASP calculated these cells. The undoped ones are our DFT code's.", "check_against_measurements": "This method missed its check: for six elements, differences between mean shifts were 0.32 V off, where 0.25 was allowed and predicting no change gives 0.44. That supports a large change's direction, and not its size. The other quantities are unchecked. Measured with Gd alone, in other stacks: about −0.35 V from a cap of unknown dose, though +0.11 V without the gate's silicon overlayer (Caraveo-Frescas et al., Applied Physics Letters, 2012). No measured shift was compared for Lu.", "limits": "There is no silicon channel, gate metal or fixed charge, and the layer was put at the interface by hand. The potentials have no explicit long-range electrostatics. PET-MAD's energies favour large dipoles more than r²SCAN's do, so it probably exaggerates differences between layers. The slab's free faces can set its gap. The melt's height is fixed by an assumed volume for each oxide, which the added thickness mostly repeats.", "note": "This is one small glass. Its step scatters from glass to glass by 0.6 to 1.2 V, depending on the layer, so only the mean of many is a prediction. A state's shares are of its weight inside VASP's PAW spheres, and another division would give other shares.", "zero_of_the_shifts": "The blank only adds HfO₂ to HfO₂, which should shift nothing, yet its vacuum step lies 0.26 ± 0.05 V from that of the stack with no layer, for an unknown cause. So the zero of these shifts is unsure by about that much, and those from the blank were mostly more negative than the measured ones.", "threshold_shift_of_all_cells_V": {"mean": -0.373, "standard_error": 0.072, "cells": 128, "mean_from_the_stack_with_no_layer": -0.108}, "r2SCAN": {"vacuum_step_hafnia_less_silica_eV": -0.7, "slab_gap_eV": 4.434, "highest_filled_state_shares": {"O": 0.95, "Si": 0.0, "Hf": 0.05, "Gd": 0.0, "Lu": 0.0}, "lowest_empty_state_shares": {"O": 0.27, "Si": 0.06, "Hf": 0.24, "Gd": 0.12, "Lu": 0.31}, "threshold_shift_V": -0.99, "largest_force_left_eV_per_angstrom": 0.17, "dopants": {"Gd": {"effective_coordination_number": 5.48, "oxygen_bond_angstrom": 2.328, "share_of_its_oxygens_on_Si": 0.42, "share_of_its_oxygens_on_Hf": 0.67}, "Lu": {"effective_coordination_number": 4.78, "oxygen_bond_angstrom": 2.176, "share_of_its_oxygens_on_Si": 0.58, "share_of_its_oxygens_on_Hf": 0.46}}, "Si_O_Si_bridges": 41, "oxygens_on_one_Si": 14, "O_O_bonds": 0}, "structure_from_the_learned_potentials": {"cell_angstrom": [10.5, 10.5, 29.0], "elements": "O O O O O O O O O Si O O Si Si O Si Si Si O O O O O O O Si O O O O O Si O O O O O O O O O O Si Si Si O Si O O O Si O O O Si Si O O Si Si Si O Si O Si Si O O Si O Si Si O Hf O O O O O O O Hf Hf O O O Hf Hf O Hf O O O Hf Hf O Hf O O O Hf O O O O O O Hf O O O O Hf O O Hf O Hf Hf O O O O Hf O Hf O O O O O Hf O Hf Hf O Hf Hf O Hf O Hf O O Gd O Lu O O O O O Gd O Lu O Lu O O Lu O O Lu Lu", "tags": "10010001001010111010110111011000110111100011001000000010111011111011000022212112122111212112221111111212121121222111112212211211122222122122212211111111111111111111", "positions_angstrom": [[1.704, 2.704, 10.156], [7.977, 2.748, 7.038], [0.426, 9.484, 7.621], [4.403, 1.343, 12.862], [2.584, 2.646, 5.911], [4.185, 0.449, 6.372], [9.515, 9.741, 5.434], [1.652, 5.743, 10.083], [2.039, 4.202, 7.937], [7.746, 1.691, 8.234], [1.862, 1.526, 12.497], [6.371, 1.012, 7.777], [2.929, 1.993, 9.346], [0.568, 9.525, 5.994], [5.2, 5.426, 13.916], [5.069, 4.406, 9.514], [1.789, 5.76, 11.698], [9.56, 9.828, 8.408], [6.051, 0.185, 10.606], [1.297, 8.131, 5.497], [8.562, 6.392, 10.195], [3.38, 0.825, 10.415], [8.597, 4.931, 5.797], [6.856, 8.289, 9.969], [7.549, 2.149, 9.775], [1.278, 2.903, 11.725], [0.085, 3.268, 6.409], [8.322, 8.3, 12.084], [5.096, 5.285, 16.488], [8.351, 9.051, 7.653], [9.152, 0.88, 8.238], [5.559, 10.349, 7.03], [2.265, 4.214, 12.168], [10.277, 3.025, 12.072], [2.138, 6.81, 7.673], [2.807, 9.643, 12.468], [9.476, 9.048, 9.856], [6.762, 2.468, 12.256], [5.06, 4.506, 11.101], [9.245, 4.48, 8.381], [2.243, 1.184, 8.063], [7.773, 6.522, 7.748], [9.928, 5.719, 13.718], [3.758, 8.275, 12.138], [9.147, 3.828, 6.872], [1.614, 5.299, 5.614], [4.155, 5.306, 15.2], [8.038, 7.598, 5.411], [1.598, 0.23, 5.661], [6.657, 4.666, 9.008], [1.607, 3.85, 6.419], [4.051, 5.562, 8.931], [10.165, 6.702, 6.777], [6.602, 9.758, 5.89], [7.112, 1.338, 11.12], [1.216, 6.734, 6.338], [8.365, 5.446, 13.297], [2.976, 6.427, 15.438], [5.588, 9.286, 9.853], [2.69, 1.112, 6.494], [8.358, 7.998, 10.454], [2.823, 6.938, 12.105], [8.374, 9.833, 12.836], [4.355, 8.601, 10.658], [3.216, 0.678, 12.016], [8.066, 5.465, 8.928], [4.266, 2.955, 9.106], [8.428, 0.532, 11.723], [8.619, 6.443, 6.375], [5.19, 9.317, 8.262], [2.451, 5.576, 8.685], [8.099, 9.102, 6.041], [5.644, 3.832, 21.771], [4.174, 7.332, 23.159], [2.879, 2.086, 23.534], [4.021, 5.808, 19.098], [5.321, 9.082, 23.584], [7.107, 3.704, 17.914], [7.059, 0.389, 17.836], [8.174, 3.834, 21.581], [4.862, 3.601, 19.127], [6.761, 5.582, 22.062], [1.51, 2.085, 22.059], [9.573, 10.209, 16.912], [7.023, 2.009, 19.964], [1.727, 9.117, 19.915], [1.511, 9.084, 22.056], [8.386, 3.774, 19.458], [0.072, 2.082, 23.585], [8.279, 0.349, 19.454], [3.49, 3.81, 14.845], [2.88, 9.087, 23.531], [2.878, 5.588, 23.533], [4.174, 0.332, 23.161], [5.624, 2.003, 18.146], [9.356, 2.059, 18.779], [2.828, 3.875, 19.244], [5.105, 1.972, 16.174], [7.042, 5.528, 19.977], [3.157, 0.346, 15.19], [2.854, 0.441, 19.386], [2.924, 7.334, 21.574], [9.498, 9.126, 19.483], [5.319, 5.582, 23.584], [6.758, 7.255, 18.108], [8.129, 5.585, 23.538], [6.998, 9.146, 19.916], [2.914, 2.279, 16.135], [0.394, 3.835, 21.772], [3.394, 2.024, 18.05], [0.395, 7.334, 21.771], [0.073, 9.084, 23.584], [9.425, 7.334, 23.164], [8.306, 2.108, 15.011], [1.667, 5.5, 19.95], [5.792, 5.33, 18.316], [10.374, 4.475, 14.663], [0.43, 9.076, 18.039], [4.173, 3.831, 23.162], [8.174, 0.334, 21.58], [10.25, 6.963, 14.701], [8.131, 2.086, 23.539], [8.176, 7.333, 21.58], [9.299, 8.506, 15.59], [1.659, 7.405, 17.769], [6.762, 2.084, 22.064], [4.828, 0.306, 19.081], [2.034, 4.057, 17.332], [1.855, 2.131, 19.969], [2.924, 0.334, 21.575], [5.646, 0.334, 21.772], [9.427, 0.332, 23.163], [0.396, 0.334, 21.768], [1.51, 5.585, 22.058], [2.716, 7.214, 19.497], [5.321, 2.083, 23.589], [6.762, 9.083, 22.061], [5.822, 9.148, 18.17], [5.648, 7.333, 21.771], [9.424, 3.833, 23.166], [8.13, 9.086, 23.537], [8.414, 7.205, 19.293], [2.922, 3.834, 21.578], [0.072, 5.584, 23.586], [5.42, 0.298, 14.764], [0.973, 1.787, 15.628], [9.543, 1.786, 16.568], [9.38, 5.444, 19.033], [9.558, 7.572, 17.401], [7.58, 7.751, 15.208], [7.023, 9.926, 13.639], [4.88, 8.204, 13.255], [0.993, 5.754, 16.353], [3.996, 8.412, 18.45], [1.191, 0.088, 14.383], [2.006, 10.305, 17.696], [8.613, 3.205, 13.346], [5.183, 9.266, 16.266], [1.016, 8.955, 15.713], [3.096, 8.69, 16.393], [0.356, 5.985, 12.382], [9.667, 9.809, 13.821], [6.691, 7.054, 13.559], [4.784, 3.55, 12.846]]}, "structure_after_r2SCAN": {"cell_angstrom": [10.5, 10.5, 29.0], "elements": "O O O O O O O O O Si O O Si Si O Si Si Si O O O O O O O Si O O O O O Si O O O O O O O O O O Si Si Si O Si O O O Si O O O Si Si O O Si Si Si O Si O Si Si O O Si O Si Si O Hf O O O O O O O Hf Hf O O O Hf Hf O Hf O O O Hf Hf O Hf O O O Hf O O O O O O Hf O O O O Hf O O Hf O Hf Hf O O O O Hf O Hf O O O O O Hf O Hf Hf O Hf Hf O Hf O Hf O O Gd O Lu O O O O O Gd O Lu O Lu O O Lu O O Lu Lu", "tags": "10010001001010111010110111011000110111100011001000000010111011111011000022212112122111212112221111111212121121222111112212211211122222122122212211111111111111111111", "positions_angstrom": [[1.772, 2.737, 10.138], [7.977, 2.748, 7.038], [0.426, 9.484, 7.621], [4.481, 1.347, 12.761], [2.584, 2.646, 5.911], [4.185, 0.449, 6.372], [9.515, 9.741, 5.434], [1.641, 5.771, 10.068], [2.039, 4.202, 7.937], [7.746, 1.691, 8.234], [1.915, 1.549, 12.45], [6.371, 1.012, 7.777], [2.962, 2.009, 9.306], [0.568, 9.525, 5.994], [5.278, 5.45, 13.833], [5.063, 4.374, 9.468], [1.752, 5.783, 11.69], [9.56, 9.828, 8.408], [6.114, 0.174, 10.577], [1.297, 8.131, 5.497], [8.608, 6.357, 10.176], [3.437, 0.829, 10.347], [8.597, 4.931, 5.797], [6.925, 8.288, 9.999], [7.584, 2.144, 9.782], [1.313, 2.922, 11.691], [0.085, 3.268, 6.409], [8.555, 8.198, 12.051], [5.228, 5.135, 16.376], [8.351, 9.051, 7.653], [9.152, 0.88, 8.238], [5.559, 10.349, 7.03], [2.205, 4.254, 12.164], [10.268, 2.974, 11.98], [2.138, 6.81, 7.673], [2.818, 9.682, 12.394], [9.529, 9.02, 9.824], [6.886, 2.388, 12.292], [5.032, 4.343, 11.055], [9.245, 4.48, 8.381], [2.243, 1.184, 8.063], [7.773, 6.522, 7.748], [9.924, 5.663, 13.715], [3.746, 8.281, 12.148], [9.147, 3.828, 6.872], [1.614, 5.299, 5.614], [4.24, 5.21, 15.11], [8.038, 7.598, 5.411], [1.598, 0.23, 5.661], [6.657, 4.666, 9.008], [1.607, 3.85, 6.419], [4.051, 5.562, 8.931], [10.165, 6.702, 6.777], [6.602, 9.758, 5.89], [7.206, 1.286, 11.116], [1.216, 6.734, 6.338], [8.341, 5.466, 13.331], [3.035, 6.264, 15.401], [5.641, 9.265, 9.854], [2.69, 1.112, 6.494], [8.441, 7.955, 10.44], [2.766, 6.988, 12.088], [8.51, 9.719, 12.78], [4.44, 8.574, 10.698], [3.26, 0.717, 11.943], [8.066, 5.465, 8.928], [4.284, 2.948, 8.969], [8.509, 0.442, 11.69], [8.619, 6.443, 6.375], [5.19, 9.317, 8.262], [2.451, 5.576, 8.685], [8.099, 9.102, 6.041], [5.975, 3.563, 21.536], [4.505, 7.064, 22.924], [3.209, 1.817, 23.299], [4.371, 5.535, 19.042], [5.652, 8.813, 23.349], [7.378, 3.446, 17.682], [7.301, 0.138, 17.589], [8.504, 3.565, 21.346], [5.171, 3.342, 18.918], [7.091, 5.313, 21.827], [1.841, 1.816, 21.824], [9.792, 10.049, 16.99], [7.321, 1.736, 19.728], [2.061, 8.855, 19.73], [1.842, 8.815, 21.821], [8.662, 3.522, 19.228], [0.403, 1.813, 23.35], [8.566, 0.072, 19.192], [3.679, 3.68, 14.718], [3.21, 8.818, 23.296], [3.208, 5.32, 23.298], [4.505, 0.063, 22.926], [5.9, 1.747, 17.93], [9.632, 1.84, 18.6], [3.149, 3.612, 19.091], [5.324, 1.859, 15.988], [7.405, 5.265, 19.746], [3.311, 0.249, 15.049], [3.172, 0.193, 19.188], [3.255, 7.065, 21.339], [9.804, 8.875, 19.42], [5.65, 5.313, 23.349], [7.025, 6.987, 17.915], [8.459, 5.316, 23.303], [7.301, 8.876, 19.646], [3.112, 2.148, 16.014], [0.725, 3.566, 21.537], [3.686, 1.78, 17.882], [0.726, 7.066, 21.536], [0.403, 8.815, 23.349], [9.756, 7.065, 22.929], [8.504, 1.793, 14.856], [1.965, 5.245, 19.714], [6.07, 5.071, 18.124], [10.299, 4.312, 14.572], [0.725, 8.874, 17.989], [4.504, 3.563, 22.927], [8.505, 0.065, 21.344], [10.366, 6.794, 14.771], [8.461, 1.817, 23.304], [8.506, 7.064, 21.345], [9.545, 8.437, 15.549], [1.888, 7.209, 17.644], [7.092, 1.815, 21.829], [5.118, 0.023, 18.847], [2.28, 3.816, 17.208], [2.161, 1.87, 19.767], [3.255, 0.066, 21.34], [5.977, 0.065, 21.537], [9.758, 0.064, 22.928], [0.726, 0.065, 21.533], [1.84, 5.317, 21.823], [3.045, 6.947, 19.294], [5.652, 1.814, 23.354], [7.093, 8.815, 21.826], [6.076, 8.882, 17.908], [5.979, 7.064, 21.536], [9.755, 3.564, 22.93], [8.46, 8.818, 23.302], [8.677, 6.97, 19.077], [3.252, 3.565, 21.342], [0.402, 5.315, 23.351], [5.539, 0.16, 14.595], [1.15, 1.637, 15.54], [9.746, 1.581, 16.432], [9.675, 5.145, 18.596], [9.818, 7.408, 17.322], [7.783, 7.782, 15.211], [7.067, 9.606, 13.427], [4.791, 8.219, 13.35], [0.895, 5.518, 16.537], [4.286, 8.107, 18.221], [1.386, -0.025, 14.265], [2.292, 10.052, 17.543], [8.756, 3.146, 13.387], [5.32, 9.068, 16.071], [1.187, 8.86, 15.577], [3.265, 8.422, 16.191], [0.308, 5.994, 12.368], [9.773, 9.738, 13.807], [6.74, 7.167, 13.612], [5.015, 3.492, 12.845]]}, "run_times": ["melt and quench of 2 cells with the learned potential PET-MAD, 64 runs (164 atoms): 4,223 to 5,994 s each on 4 vCPUs (AMD EPYC).", "r²SCAN relaxation in VASP, 128 runs (164 atoms): 2,207 to 19,687 s each on 16 vCPUs (AMD EPYC, Intel Xeon).", "HSE06 single point in VASP, 4 runs (164 atoms): 1,446 to 2,193 s each on 16 vCPUs (AMD EPYC)."]}